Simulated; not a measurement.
{"material": "amorphous SiO₂/largely crystalline HfO₂ with an oxide layer of 75% Li and 25% Mo", "family": "dipole layers between amorphous silica and largely crystalline hafnia", "design": {"dopant": "Mo", "codopant": "Li", "share": 75}, "added_cations_1e14_per_cm2": {"Li": 5.44, "Mo": 1.81}, "method": "Learned potentials made this structure. NEP89 quenched the two films, and PET-MAD relaxed them, and then, with every mass set to 25 u, melted the middle of the stack at 5000 K, held it at 3200 K for 4.5 ps, cooled it to 1400 K in 9 ps and then to 100 K, and relaxed it. r²SCAN at 500 eV (PAW, Γ point, dipole correction) then relaxed it for up to 12 steps, towards 0.12 eV/Å. Atoms tagged 0 stayed where the potentials put them, and those tagged 2 moved as one body. The undoped stacks' and crystalline oxides' values were calculated beforehand in the DFT code, with the same PAW files. A threshold shift is the vacuum step of a blank, which is the same stack with a layer of HfO₂, less this stack's.", "check_against_measurements": "This method missed its check: for six elements, differences between mean shifts were 0.32 V off, where 0.25 was allowed and predicting no change gives 0.44. That supports a large change's direction, and not its size. The other quantities are unchecked. No measured shift was compared for Li. No measured shift was compared for Mo.", "limits": "There is no silicon channel, gate metal or fixed charge, and the layer was put at the interface by hand. The potentials have no explicit long-range electrostatics. PET-MAD's energies favour large dipoles more than r²SCAN's do, so it probably exaggerates differences between layers. The slab's free faces can set its gap. The melt's height is fixed by an assumed volume for each oxide, which the added thickness mostly repeats.", "note": "This is one small glass. Its step scatters from glass to glass by 0.6 to 1.2 V, depending on the layer, so only the mean of many is a prediction. A state's shares are as the DFT code divides it among the atoms, and another division would give other shares.", "zero_of_the_shifts": "The blank only adds HfO₂ to HfO₂, which should shift nothing, yet its vacuum step lies 0.26 ± 0.05 V from that of the stack with no layer, for an unknown cause. So the zero of these shifts is unsure by about that much, and those from the blank were mostly more negative than the measured ones.", "threshold_shift_of_all_cells_V": {"mean": -0.818, "standard_error": 0.082, "cells": 128, "mean_from_the_stack_with_no_layer": -0.553}, "r2SCAN": {"vacuum_step_hafnia_less_silica_eV": -0.188, "slab_gap_eV": 2.292, "highest_filled_state_shares": {"O": 0.95, "Si": 0.0, "Hf": 0.05, "Li": 0.0, "Mo": 0.0}, "lowest_empty_state_shares": {"O": 0.36, "Si": 0.0, "Hf": 0.04, "Li": 0.01, "Mo": 0.59}, "threshold_shift_V": -1.405, "largest_force_left_eV_per_angstrom": 0.221, "dopants": {"Li": {"effective_coordination_number": 2.72, "oxygen_bond_angstrom": 1.952, "share_of_its_oxygens_on_Si": 0.5, "share_of_its_oxygens_on_Hf": 0.44}, "Mo": {"effective_coordination_number": 4.28, "oxygen_bond_angstrom": 1.809, "share_of_its_oxygens_on_Si": 0.0, "share_of_its_oxygens_on_Hf": 0.8}}, "Si_O_Si_bridges": 42, "oxygens_on_one_Si": 12, "O_O_bonds": 0}, "structure_from_the_learned_potentials": {"cell_angstrom": [10.5, 10.5, 28.0], "elements": "O O O Si O O Si O O Si Si Si O O Si Si O Si O Si O Si Si Si O O Si O Si O O O Si Si O O Si O O Si O O Si O O O O O O O O O O Si O Si Si O O Si O O O O O O O O Si O O O O O O O Hf Hf Hf Hf Hf Hf O Hf O Hf O O O O Hf O Hf O O O Hf O O Hf O O O O O O Hf Hf O O O O Hf Hf O O O O O O O O O O Hf O O O O O Hf Hf Hf Hf O Hf O Hf O O O O O Hf O Li Li O O O Mo O Li O Li O O Mo O Li Li", "tags": "10010000100000111011110111110010001010000100001011110011000110000111010121122221211111121222112222112211111121212121211121222121221122221212122111111111111111111", "positions_angstrom": [[2.875, 10.02, 12.506], [1.394, 6.51, 7.29], [8.62, 4.161, 5.032], [0.533, 6.713, 10.975], [8.257, 10.079, 8.572], [5.277, 7.773, 5.504], [3.845, 8.242, 6.072], [9.301, 0.424, 6.471], [5.245, 8.313, 9.999], [4.896, 7.31, 8.783], [1.675, 0.043, 8.658], [8.517, 4.153, 8.16], [9.757, 8.275, 7.204], [2.667, 0.768, 7.621], [9.55, 0.801, 13.327], [7.82, 3.242, 13.243], [4.765, 1.287, 12.047], [6.628, 7.547, 6.358], [4.232, 5.96, 9.436], [4.455, 10.376, 12.855], [3.942, 2.14, 9.686], [5.921, 6.724, 14.98], [4.367, 3.67, 6.075], [5.532, 7.71, 11.495], [2.332, 2.056, 11.771], [9.591, 6.041, 11.503], [8.087, 5.571, 11.081], [0.802, 7.922, 11.952], [2.022, 5.938, 5.907], [6.277, 7.185, 7.925], [0.323, 0.535, 12.316], [3.202, 4.806, 5.941], [3.911, 0.792, 6.61], [8.727, 9.536, 7.122], [6.511, 2.291, 9.382], [3.847, 7.892, 7.676], [1.819, 0.518, 11.749], [3.892, 2.138, 5.652], [4.679, 3.568, 7.664], [0.535, 7.675, 8.01], [0.061, 2.708, 6.201], [7.712, 4.237, 11.928], [7.195, 4.681, 5.703], [7.486, 8.92, 6.29], [1.434, 8.998, 8.254], [0.747, 5.16, 5.19], [6.014, 5.738, 16.39], [3.81, 9.864, 5.83], [0.053, 7.182, 9.471], [8.894, 9.817, 13.389], [5.425, 9.072, 12.415], [4.424, 10.462, 14.469], [7.202, 4.192, 7.241], [10.064, 4.243, 5.852], [6.95, 6.792, 11.334], [3.544, 5.588, 10.893], [5.148, 2.332, 8.593], [7.341, 6.294, 5.642], [0.371, 0.977, 8.457], [3.827, 2.442, 11.269], [1.916, 10.492, 10.227], [2.702, 7.331, 5.318], [9.688, 4.899, 7.303], [8.979, 2.593, 8.277], [5.714, 4.137, 5.225], [1.908, 5.773, 10.845], [3.974, 4.086, 11.391], [8.21, 4.934, 9.559], [9.943, 1.676, 7.325], [7.693, 1.367, 18.211], [5.21, 1.019, 7.606], [4.233, 6.752, 11.858], [10.081, 0.913, 22.968], [3.58, 4.862, 16.136], [1.088, 4.215, 16.55], [1.332, 3.306, 20.952], [3.084, 4.723, 21.433], [1.332, 2.06, 22.539], [8.337, 7.305, 22.543], [1.465, 0.283, 18.632], [6.584, 4.724, 21.432], [8.516, 3.072, 18.816], [5.685, 6.913, 18.652], [8.386, 9.216, 18.636], [9.907, 1.317, 14.822], [8.152, 9.262, 15.276], [10.164, 10.054, 19.313], [8.343, 8.554, 20.96], [7.12, 9.226, 17.042], [1.333, 5.834, 21.152], [10.084, 9.969, 21.446], [1.335, 8.555, 20.959], [1.3, 3.693, 18.563], [2.29, 2.014, 18.585], [10.087, 8.601, 22.922], [3.083, 8.603, 22.916], [8.333, 2.058, 22.538], [3.081, 3.356, 22.908], [9.909, 7.809, 14.974], [7.436, 5.842, 17.9], [10.082, 3.354, 22.913], [4.832, 0.585, 21.149], [1.766, 9.946, 16.839], [6.332, 2.862, 13.667], [6.548, 9.73, 19.391], [2.877, 5.024, 19.034], [4.833, 8.818, 18.849], [4.125, 5.928, 17.741], [4.835, 5.838, 21.144], [1.95, 8.389, 14.964], [6.58, 3.354, 22.903], [5.617, 2.677, 16.533], [3.081, 9.971, 21.442], [5.261, 3.842, 14.987], [3.088, 6.16, 22.961], [10.248, 2.327, 17.8], [8.335, 0.581, 21.153], [10.104, 4.458, 19.355], [4.66, 10.206, 17.293], [3.038, 9.785, 19.366], [3.082, 0.915, 22.964], [6.948, 4.486, 19.216], [1.331, 0.583, 21.155], [4.83, 3.311, 20.949], [6.582, 9.972, 21.441], [8.518, 4.238, 17.123], [6.584, 6.161, 22.96], [2.091, 5.849, 13.941], [8.339, 3.306, 20.951], [8.335, 5.834, 21.149], [9.904, 3.094, 15.814], [6.316, 0.87, 16.867], [4.831, 2.061, 22.533], [4.836, 7.307, 22.539], [10.084, 6.159, 22.965], [10.084, 4.721, 21.437], [0.76, 3.485, 14.244], [1.335, 7.306, 22.544], [3.479, 3.333, 14.142], [6.586, 8.603, 22.913], [3.492, 7.761, 17.578], [4.834, 8.56, 20.957], [6.58, 0.914, 22.962], [3.621, 9.233, 15.838], [9.643, 9.532, 16.777], [9.328, 9.594, 9.945], [7.733, 2.611, 10.636], [8.631, 7.295, 18.395], [4.67, 7.706, 15.194], [8.596, 1.929, 12.559], [0.56, 8.415, 16.192], [8.617, 3.855, 14.48], [6.78, 0.508, 8.76], [7.253, 7.57, 14.75], [9.877, 8.174, 13.071], [7.228, 0.515, 15.203], [5.675, 5.547, 13.941], [2.172, 4.39, 14.82], [0.801, 7.254, 17.435], [1.143, 7.185, 19.508], [2.254, 7.72, 13.125]]}, "structure_after_r2SCAN": {"cell_angstrom": [10.5, 10.5, 28.0], "elements": "O O O Si O O Si O O Si Si Si O O Si Si O Si O Si O Si Si Si O O Si O Si O O O Si Si O O Si O O Si O O Si O O O O O O O O O O Si O Si Si O O Si O O O O O O O O Si O O O O O O O Hf Hf Hf Hf Hf Hf O Hf O Hf O O O O Hf O Hf O O O Hf O O Hf O O O O O O Hf Hf O O O O Hf Hf O O O O O O O O O O Hf O O O O O Hf Hf Hf Hf O Hf O Hf O O O O O Hf O Li Li O O O Mo O Li O Li O O Mo O Li Li", "tags": "10010000100000111011110111110010001010000100001011110011000110000111010121122221211111121222112222112211111121212121211121222121221122221212122111111111111111111", "positions_angstrom": [[2.97, 10.052, 12.489], [1.394, 6.51, 7.29], [8.62, 4.161, 5.032], [0.61, 6.734, 10.985], [8.257, 10.079, 8.572], [5.277, 7.773, 5.504], [3.845, 8.242, 6.072], [9.301, 0.424, 6.471], [5.26, 8.324, 9.981], [4.896, 7.31, 8.783], [1.675, 0.043, 8.658], [8.517, 4.153, 8.16], [9.757, 8.275, 7.204], [2.667, 0.768, 7.621], [9.741, 0.955, 13.367], [7.913, 3.3, 13.295], [4.872, 1.294, 12.015], [6.628, 7.547, 6.358], [4.256, 5.956, 9.426], [4.566, 10.384, 12.828], [3.958, 2.144, 9.691], [6.155, 6.843, 15.053], [4.367, 3.67, 6.075], [5.609, 7.713, 11.465], [2.44, 2.086, 11.804], [9.672, 6.054, 11.493], [8.167, 5.607, 11.086], [0.893, 7.946, 11.954], [2.022, 5.938, 5.907], [6.277, 7.185, 7.925], [0.398, 0.62, 12.229], [3.202, 4.806, 5.941], [3.911, 0.792, 6.61], [8.727, 9.536, 7.122], [6.519, 2.292, 9.372], [3.847, 7.892, 7.676], [1.917, 0.558, 11.738], [3.892, 2.138, 5.652], [4.679, 3.568, 7.664], [0.535, 7.675, 8.01], [0.061, 2.708, 6.201], [7.805, 4.3, 11.972], [7.195, 4.681, 5.703], [7.486, 8.92, 6.29], [1.434, 8.998, 8.254], [0.747, 5.16, 5.19], [6.353, 5.799, 16.384], [3.81, 9.864, 5.83], [0.148, 7.126, 9.464], [9.133, 9.964, 13.526], [5.518, 9.08, 12.374], [4.606, 10.443, 14.432], [7.202, 4.192, 7.241], [10.064, 4.243, 5.852], [7.027, 6.822, 11.29], [3.606, 5.598, 10.906], [5.148, 2.332, 8.593], [7.341, 6.294, 5.642], [0.371, 0.977, 8.457], [3.924, 2.463, 11.279], [1.966, 10.536, 10.212], [2.702, 7.331, 5.318], [9.688, 4.899, 7.303], [8.979, 2.593, 8.277], [5.714, 4.137, 5.225], [1.976, 5.764, 10.887], [4.082, 4.101, 11.375], [8.227, 4.906, 9.576], [9.943, 1.676, 7.325], [8.076, 1.728, 18.243], [5.21, 1.019, 7.606], [4.327, 6.754, 11.838], [10.586, 1.2, 23.003], [3.83, 5.064, 16.097], [1.388, 4.474, 16.504], [1.837, 3.593, 20.988], [3.589, 5.01, 21.469], [1.837, 2.347, 22.575], [8.843, 7.592, 22.578], [1.943, 0.53, 18.712], [7.089, 5.011, 21.468], [8.977, 3.38, 18.858], [6.035, 7.168, 18.553], [8.838, 9.44, 18.716], [10.263, 1.579, 14.757], [8.396, 9.438, 15.394], [10.623, 10.314, 19.34], [8.848, 8.841, 20.996], [7.441, 9.438, 17.171], [1.838, 6.12, 21.188], [10.59, 10.256, 21.481], [1.84, 8.842, 20.995], [1.733, 3.991, 18.499], [2.676, 2.29, 18.561], [10.593, 8.888, 22.958], [3.588, 8.89, 22.951], [8.838, 2.345, 22.573], [3.586, 3.643, 22.944], [10.129, 7.931, 15.074], [7.787, 6.083, 17.892], [10.587, 3.641, 22.949], [5.338, 0.872, 21.185], [2.089, 10.148, 16.92], [6.397, 2.945, 13.632], [7.012, 10.05, 19.437], [3.254, 5.364, 18.935], [5.317, 9.086, 18.877], [4.452, 6.291, 17.593], [5.34, 6.124, 21.18], [2.209, 8.606, 15.003], [7.086, 3.642, 22.939], [5.842, 2.846, 16.532], [3.586, 10.258, 21.478], [5.443, 3.995, 15.005], [3.593, 6.448, 22.997], [10.616, 2.626, 17.759], [8.84, 0.868, 21.189], [10.59, 4.712, 19.381], [5.033, 10.421, 17.284], [3.567, 10.132, 19.416], [3.588, 1.202, 23.0], [7.425, 4.794, 19.279], [1.836, 0.87, 21.19], [5.336, 3.598, 20.985], [7.088, 10.259, 21.477], [8.908, 4.534, 17.135], [7.09, 6.448, 22.996], [2.453, 6.105, 13.913], [8.844, 3.593, 20.987], [8.841, 6.121, 21.185], [10.164, 3.348, 15.807], [6.679, 1.136, 16.979], [5.337, 2.348, 22.569], [5.341, 7.594, 22.575], [10.589, 6.446, 23.001], [10.59, 5.008, 21.473], [0.872, 3.929, 14.212], [1.84, 7.593, 22.58], [3.636, 3.468, 14.161], [7.091, 8.89, 22.949], [3.74, 8.093, 17.798], [5.339, 8.846, 20.993], [7.086, 1.201, 22.998], [3.868, 9.412, 15.978], [9.958, 9.774, 16.812], [9.512, 10.456, 9.87], [7.607, 2.797, 10.688], [8.984, 7.53, 18.408], [4.873, 7.696, 15.563], [8.706, 2.007, 12.609], [0.825, 8.602, 16.22], [8.662, 3.906, 14.561], [6.746, 0.466, 8.789], [7.395, 7.806, 14.805], [10.01, 8.291, 13.121], [7.56, 0.734, 15.307], [5.854, 5.733, 13.957], [2.404, 4.641, 14.784], [1.146, 7.456, 17.449], [1.933, 7.416, 19.466], [2.366, 7.931, 13.108]]}, "run_times": ["melt and quench of 2 cells with the learned potential PET-MAD, 64 runs (161 atoms): 2,026 to 5,312 s each on 4 vCPUs (AMD EPYC, Intel Xeon).", "r²SCAN relaxation, 128 runs (161 atoms): 101 to 1,311 s each on 16 vCPUs (AMD EPYC, Intel Xeon).", "HSE06 single point, 4 runs (161 atoms): 416 to 1,036 s each on 16 vCPUs (AMD EPYC, Intel Xeon)."]}